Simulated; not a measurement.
{"formula": "RuRh", "space_group": "P-6m2", "property": "Mössbauer parameters", "of": {"nucleus": "99Ru"}, "method": {"name": "r²SCAN", "program": "dft", "known_error": "In our tests its isomer shifts missed 11 measured ones by 0.06 mm/s on average, of a range of 1.9."}, "notes": ["The parameters are for atoms at rest. Velocities are for the γ ray of 89.4 keV. The coupling is eQVzz, for the excited level's tabulated quadrupole moment Q of +231 mb (Stone, IAEA, INDC(NDS)-0833, 2021).", "The isomer shift is against Ru metal, from the density at the nucleus by a straight line that is fitted to the measured shifts of 11 sites. Four of those are complex ions, which we calculated in salts of our own choice. We haven't compared this nucleus's calculated couplings with measured ones."], "caution": "Some of these results are doubtful; see the notes after them.", "values": {"sites": {"Ru": {"isomer_shift_mm_per_s": -0.03, "quadrupole_coupling_mm_per_s": 0.19, "Vzz_1e21_V_per_m2": 2.47, "asymmetry": 0, "Vzz_axis": "along c"}}}, "structure": {"cell": {"a": 2.702, "c": 4.3}, "sites": [["Ru", "1a", 0, 0, 0], ["Rh", "1d", "1/3", "2/3", 0.5]], "relaxed_in": "r²SCAN", "starting_structure": "a calculated one from the Materials Project"}, "ground_state": {"method": "r²SCAN", "program": "dft", "energy_above_hull_meV_per_atom": 40, "magnetic_order": "none"}, "notes_on_the_results": {"notes": ["At Ru, a coarser mesh of k-points changes the quadrupole coupling by 0.01 mm/s.", "By Löwdin's projections, Ru's d orbitals hold 7.18 electrons, and dxy + dx²−y² − (dxz + dyz)/2 − dz² is +0.07, with z along the axis of Vzz. These counts move charge from anions to cations, so they compare only between sites with like neighbours, and to about 0.03 electron. A positive imbalance makes Vzz more positive, but uneven p orbitals, which aren't counted, often outweigh it.", "The remaining notes are on the crystal's structure and ground state.", "The crystal lies 40 meV per atom above another structure of this formula, one from Alexandria in space group P-3m1."]}, "run_times": {"this_property": ["r²SCAN single point with electric field gradients, 2 runs (2 atoms): 17 s (17,100 k-points) and 41 s (43,706 k-points) on 4 vCPUs (AMD EPYC).", "r²SCAN single point (2 atoms, 9,216 k-points): 14 s on 4 vCPUs (AMD EPYC).", "Together these used 4.8 vCPU-minutes."]}}